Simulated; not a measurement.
{"formula": "Ba2LaTaO6", "space_group": "C2/m", "property": "point defect", "of": {"defect": "La on Ta's site"}, "method": {"name": "r²SCAN supercell at one k-point, searched from several starting structures in PBEsol, relaxed in VASP, given its energies by single points in our DFT code, corrected for its size, and set against HSE06's band edges", "program": "VASP 6.6.1 for the supercells' structures, with our DFT code for their energies, our DFT code for the band edges and the permittivity, and pydefect 0.10.1 for the correction", "known_error": "This sort of defect wasn't checked systematically, but donors' levels deeper than 0.1 eV were 0.4 eV from measured ones on average, and anion vacancies' 0.6 eV; formation energies were 0.5 eV off for Schottky and Frenkel pairs, nearly all in halides, and a like calculation of neutral oxygen vacancies was 0.8 eV off. All those tests but the oxygen vacancies' had VASP's energies for the supercells, and not our DFT code's. The cells weren't relaxed again in our DFT code, which would usually change the energies only slightly."}, "notes": ["Charges from +2 to −2 were calculated, in a supercell of 60 atoms whose images lie 10.5 Å apart. There, at one mean-value k-point, away from Γ, VASP relaxed 17 defect structures with PBEsol, and then, with r²SCAN, the best at each charge that the defect held. A relaxation stops, often at its first step in the second functional, once it is predicted to gain under 4 meV more in the first or 8 meV in the second, and that gain is counted. One that runs out of steps may have up to 50 meV left. The size correction (after Kumagai and Oba) uses a static permittivity of 30 to 48 by axis.", "Each charge's spin was chosen at a k-point that splits degenerate levels, and in PBEsol unless another came close there, so a higher one may be the true one. Only the nearest neighbours are listed, so longer bonds may be left out. In such a compound of Ta, HSE06's gap may be too wide as well as too narrow, and the levels' depths err with it. The edges' error also passes into the formation energies of charged states, and of those with a shallow or localised carrier.", "The remaining notes are on the crystal's structure and ground state.", "In a wide-gap oxide of Ti, V, Nb, Ta, Mo or W, the gap in r²SCAN is typically 0 to 15% below the measured edge of absorption, by our tests."], "caution": "Some of these results are doubtful; see the notes after them.", "values": {"host_band_gap_eV": 5.1, "stable_charges": [-1, -2], "further_charges_may_be_stable": true, "transition_levels": [{"charges": "-1/-2", "above_valence_band_eV": 1.27, "below_conduction_band_eV": 3.82}], "formation_energy_with_fermi_level_at_valence_band_top_eV": {"-1": 4.31, "-2": 5.59}, "formation_energy_with_fermi_level_in_mid_gap_eV": 0.49, "growth_for_these_energies": {"favours_the_defect": "most", "chemical_potentials_from_elements_at_0_K_eV": {"La": -7.6, "Ta": -10.72}, "in_equilibrium_with": ["O₂ gas at 1000 K and 1 bar", "solid BaO from the Materials Project", "solid BaLa₂O₄ from the Materials Project"]}, "opposite_growth": {"chemical_potentials_from_elements_at_0_K_eV": {"La": -1.94, "Ta": 0.0}, "in_equilibrium_with": ["elemental Ta", "solid Ba₅Ta₄O₁₅ from the Materials Project"], "adds_to_formation_energy_eV": 5.05}, "unpaired_electrons": {"-1": 1, "-2": 0}}, "structure": {"cell": {"a": 10.533, "b": 6.094, "c": 6.169, "beta": 125.14}, "sites": [["Ba", "4i", 0.2479, 0, 0.7412], ["La", "2a", 0, 0, 0], ["Ta", "2d", 0, 0.5, 0.5], ["O", "4i", 0.2738, 0, 0.2023], ["O", "8j", 0.0394, 0.269, 0.3145]], "relaxed_in": "r²SCAN", "starting_structure": "a calculated one from the Materials Project"}, "ground_state": {"method": "r²SCAN", "program": "our DFT code", "energy_above_hull_meV_per_atom": 0, "magnetic_order": "none"}, "notes_on_the_results": {"notes": ["Aligned by the mean electrostatic potential, HSE06's valence-band top lies 0.72 eV below r²SCAN's, and its conduction-band bottom 0.24 eV above r²SCAN's, whose gap is 4.14 eV with the supercell's settings. These values leave out spin–orbit coupling, which hardly changes the ground state's gap. Unless it is said below, a deep level stays put while those edges move, so its depth changes by that edge's shift.", "The formation energies and levels are from single points in our DFT code with r²SCAN, at the same k-point, on the structures that VASP relaxed: the perfect cell's and the defect's at charges of +2, +1, 0, −1 and −2, and also as the trapped hole distorts it. The elements' energies are our DFT code's too, as the chemical potentials are. The structures, the spins, the orbitals that decide which states count and the relaxation that follows a capture are VASP's. So are r²SCAN's own gap and band edges above.", "At a charge of −2, it has 6 O at 2.33 Å, where Ta had 6 O at 2.00 Å. At a charge of −1, with one unpaired electron and 56% of the atoms' spin on four O, it has 6 O at 2.29 to 2.32 Å, where Ta had 6 O at 2.00 Å. At a charge of +1, with one unpaired electron and 57% of the atoms' spin on two O, it has 6 O at 2.23 to 2.43 Å, where Ta had 6 O at 2.00 Å, and 2 O atoms have moved 1.1 to 1.3 Å off their sites, and two O have formed a bond of 1.48 Å.", "The following capture's numbers are only for information, and aren't settled, since the energy of one of its two charges isn't. At a charge of +1 the defect can capture an electron from the conduction-band bottom, which frees 3.73 eV. The atoms then move, and give 3.84 eV to phonons, which is more than that, so it gives off no light. Of that relaxation, 0.31 eV is the correction for the cell's size, mostly for the ions' polarisation beyond it. The motion and its forces are only those within the cell. By the forces that set off that motion, the phonons' mean energy is 75 meV, and so the Huang–Rhys factor is 51. The two states' parabolas cross 0.00 eV up, which is the classical barrier to capture without light. Any error in HSE06's gap passes into these energies. This capture is at the level (+1/0), 1.37 eV above the valence-band top and 3.73 eV below the conduction-band bottom. That isn't among the levels above, since the state at a charge of 0 misses being stable by 0.11 eV where it comes nearest. In that state, with two unpaired electrons and 74% of the atoms' spin on six O and one La, it has 6 O at 2.27 Å, where Ta had 6 O at 2.00 Å. Stiff modes rule the phonons' mean energy, and far softer ones may rule the atoms' motion, so that Huang–Rhys factor can't be trusted.", "At a charge of 0 at least one starting structure didn't settle, or rearranged the whole cell, and is left out. Where La has a partly filled d or f shell, its levels are less sure, since r²SCAN misplaces such a shell.", "At a charge of +1, but for the move of the valence-band top to HSE06's, holes are bound hardly more deeply than in the perfect crystal, if at all, and may lie on the host. So that charge isn't counted. Whether a charge more positive than −1 is stable isn't known, since that turns on an energy that this method can't give.", "These numbers aren't settled, and are only for information. With the Fermi level at the valence-band top, the formation energy came out at 2.56 eV at a charge of +2, 1.79 eV at +1 and 3.16 eV at 0. Counted from the valence-band top, the runs put the level (+1/−1) at 1.26 eV.", "O₂ is taken as no richer than at 1000 K and 1 bar, and all else is at 0 K. With the Fermi level less than 2.30 eV below the conduction-band bottom its energy is below zero, so it would form until it had pushed the Fermi level back."]}, "run_times": {"this_property": ["Our DFT code, r²SCAN single point (10 atoms, 60 k-points): 7 s on 4 vCPUs (AMD EPYC).", "Our DFT code, HSE06 single point with band energies (10 atoms, 3×3×3 k-mesh, bands at 8 k-points): 31 s on 16 vCPUs (AMD EPYC).", "Our DFT code, r²SCAN single point with band energies (10 atoms, 5×5×5 k-mesh, bands at 4 k-points): 15 s on 4 vCPUs (Intel Xeon).", "Our DFT code, r²SCAN DFPT Γ-point phonons, permittivity and Born charges with their ground state (10 atoms, 60 k-points, further k-points of its own for the field's response): 18 s on 16 vCPUs (AMD EPYC).", "pydefect, finite-size charge corrections, 26 runs: 2 to 5 s each on 4 vCPUs, summing to 69 s.", "Our DFT code, r²SCAN single point, 7 runs (60 atoms, 1 k-point): from 23 s (charged cell) to 59 s (spin-polarised, charged cell) on 4 vCPUs (Intel Xeon), summing to 4.9 min.", "Our DFT code, r²SCAN single point with band energies (10 atoms, 5×5×5 k-mesh, bands at 16 k-points): 26 s on 4 vCPUs (Intel Xeon).", "Its runs, timed or not, include those on the perfect crystal, and any on an element, but not those behind its hull of competing phases."]}}